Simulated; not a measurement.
{"formula": "GdTiSbO6", "space_group": "P312", "property": "refractive index and optical absorption", "method": {"name": "r²SCAN by independent particles, moved to HSE06's gap, without excitons, local fields, phonons or spin–orbit coupling", "program": "dft", "known_error": "We have no test on magnets, and in our tests on 54 other crystals with direct gaps over 1.2 eV, it missed the refractive index measured below the gap by 3% on average."}, "notes": ["In a magnet one shift for all transitions is crude, and those within an ion's own shell, which colour many such crystals, are missing. If p, d or f levels of Sb form a band edge, spin–orbit coupling mixes them, which can brighten a weak or forbidden transition, though not one that parity forbids. r²SCAN misplaces the f levels of Gd, so the transitions from or to them are unreliable.", "The onsets share the error of HSE06's gap. In our tests on 35 oxides of early transition metals to which it gave over 4 eV, HSE06's gap was always wider than the measured one, mostly an edge of absorption, by 1.0 eV on average.", "The remaining notes are on the crystal's structure and ground state.", "In a wide-gap oxide of Ti, V, Nb, Ta, Mo or W, the gap in r²SCAN is typically 0 to 15% below the measured edge of absorption, by our tests.", "r²SCAN can choose the wrong magnetic order, or give one to a crystal that really has none."], "caution": "The crystal's structure or ground state is in some doubt; see the notes after the results.", "values": {"refractive_index_at_long_wavelengths": 2.01, "electronic_permittivity": 4.06, "refractive_index_at_589_nm": 2.06, "refractive_index_at_589_nm_by_polarisation": {"across c": 2.09, "along c": 2.0}, "birefringence_at_long_wavelengths": 0.086, "birefringence_at_589_nm": 0.093, "abbe_number": 31, "onset_of_direct_absorption_at_1_per_μm_eV": 4.91, "onset_above_band_gap_eV": 0.3, "onset_of_direct_absorption_at_10_per_μm_eV": 5.21, "direct_absorption_at_589_nm_per_μm": 0, "efficiency_of_an_ideal_solar_cell_0.5_μm_thick_by_direct_absorption_percent": 0.0}, "structure": {"cell": {"a": 5.187, "c": 4.938}, "sites": [["Gd", "1a", 0, 0, 0], ["Ti", "1d", "1/3", "2/3", 0.5], ["Sb", "1f", "2/3", "1/3", 0.5], ["O", "6l", 0.0019, 0.366, 0.2811]], "relaxed_in": "r²SCAN", "starting_structure": "a calculated one, made by putting other elements into a structure from the Materials Project or the Crystallography Open Database and relaxing it with the learned potential PET-OMat"}, "ground_state": {"method": "r²SCAN", "program": "dft", "energy_above_hull_meV_per_atom": 15, "magnetic_order": "ferromagnetic", "kind_of_order_is_decided_in_this_method": false}, "notes_on_the_results": {"notes": ["Every transition is moved up by 1.28 eV, which makes the least direct gap 4.75 eV, as in HSE06. The band gap in HSE06 is 4.62 eV, and without phonons nothing is absorbed between the two.", "The transition across r²SCAN's least direct gap, at Γ, is forbidden or nearly so: its Kane energy 2|p|²/m is under 0.01 eV. The first transition at that point whose mean Kane energy is 1 eV or more lies 0.80 eV higher.", "The polarisations' onsets lie close together: their spread, from where one reaches 1 per μm to where all do, is 0.03 eV.", "Up to 12 eV, the mean ε₂, smoothed by 0.1 eV, has peaks of 4.9 at 5.6 eV, 5.7 at 8.2 eV and 5.5 at 9.1 eV.", "The remaining notes are on the crystal's structure and ground state.", "The magnetic order is undecided, since the lowest states are too close to rank with confidence."]}, "run_times": {"this_property": ["HSE06 single point with band energies (9 atoms, 4×4×4 k-mesh, bands at 2 k-points, spin-polarised): 34 s on 16 vCPUs (AMD EPYC).", "r²SCAN single point with independent-particle optics (9 atoms, 8×8×8 k-mesh, 88 bands, k·p interpolation between the k-points, spin-polarised): 1.7 min on 4 vCPUs (Intel Xeon).", "r²SCAN single point with independent-particle optics (9 atoms, 8×8×8 k-mesh, 1 k-point for the optics, 32 empty bands, spin-polarised): 4.2 min on 4 vCPUs (Intel Xeon).", "Together these used 32 vCPU-minutes."]}}